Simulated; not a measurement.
{"film": "amorphous InGaZnO₄", "defect": "an oxygen vacancy", "method": "Plane-wave PAW DFT in VASP 6.6.1, with the potentials In_d, Ga_d_GW, Zn, O and H, at 450 eV, in a periodic amorphous cell of about 72 metal atoms, made self-consistent at the one k-point (¼, ¼, ¼). Each run begins with a rough one in PBEsol, which in a charged cell gives a BRMIX warning, as it starts from neutral atoms. Every run is a single point at a structure that r²SCAN relaxed in our DFT code, in a cell that a learned potential had quenched. A defect's structure is a minimum from a search about one site. It needn't be the lowest there, nor its charge the stable one. The cell has one defect for about 100 O, and a uniform background cancels any charge. Its O are matched to the perfect film's by the least movement, which also names any vacant site, and a distance from the defect is from the nearest of that site and its H. r²SCAN and LAK are meta-GGAs, and HSE06 is a screened hybrid. A quadrupole coupling, as NMR sees it, is C_Q = eQV_zz/h, where V_zz is the largest principal value in size of the electric field gradient at the nucleus, with the atoms at rest and no spin. η is that tensor's asymmetry, from 0 to 1, and near 1 the sign of C_Q means little. Q is 2.85783 for ²H, −25.58 for ¹⁷O, 772 for ¹¹⁵In, 107 for ⁷¹Ga and 122 for ⁶⁷Zn, in mb (Pyykkö, Mol. Phys. 116, 1328, 2018), the last good to 8%. The cores are frozen, so their polarisation is left out. The atoms described are any H, any hydroxyl's O, the nearest metal to any H on metal and, where electrons are trapped, the nearby metal or pair of metals whose spheres gain most s electrons in r²SCAN. Beside an H, those must also match the metals that hold the electrons in our DFT code. If that leaves no O or no metal, the most changed one is added, which is that within 4 Å whose 1s level the defect moves most, up or down. In, Ga and Zn count as bonded to O within 2.65, 2.35 and 2.5 Å, and to H within 2.45, 2.2 and 2.25, and H to O within 1.3.", "film's_making": "The film is modelled by 8 cubic, periodic and stoichiometric cells of 168 atoms, with no surface and no hydrogen of their own. A learned potential cooled each from a melt, at 10 K/ps from 1,900 to 700 K, at no pressure. r²SCAN relaxed the cells to zero pressure, though a cube keeps a shear stress of about 1 GPa, and aged them: it put a vacancy (neutral, and +2) or a proton at each O, or a hydride beside each metal atom, relaxed, undid that and relaxed again, and kept any form that was over 0.04 eV lower with no O–O or metal–metal bond. A wider search can still find lower ones. A sputtered or ALD film isn't made so, and its structure may differ.", "known_errors": "Against PySCF's r²SCAN with all electrons in 11 small molecules, the gradients at In, Ga and Zn were on average 10 to 12% too small with the usual potentials, and 2 to 4% with semicore ones, which free the next s and p shells. With either they were about 4% too small at O, and 3% too large at H. In four cells of amorphous InGaZnO₄, semicore potentials raised In's by 10%, Ga's by 9% and Zn's by 4%. No value here is corrected for that. In five defects' cells with the usual potentials, a cutoff of 600 eV or four k-points moved an element's in r²SCAN by under 1% on average. No larger cell was tried, and no second code has repeated a film.", "lab_check": "Against seven measured couplings of Zn, Ga and O in crystalline oxides and hydroxides, r²SCAN's median miss was 20%, which misses our bar of 15%, LAK's 20% and HSE06's 18%. r²SCAN's were 20 to 26% too small at three Ga, 43% at the one Zn, and up to 17% too large at three O. With semicore potentials, which we tried afterwards, its median miss was 18%. We found none at In or H, or in a film.", "series": "Quadrupole couplings: oxygen vacancies in amorphous InGaZnO₄", "cell": {"name": "cell 2, site 100", "atoms_with_no_defect": "In24 Ga24 Zn24 O96", "side_Å": 12.93, "film's_density_g/cm³": 5.84}, "charge": "0", "metals_about_the_vacant_site_in_the_perfect_film": "InGaZn", "atoms_within_4_Å_of_the_defect_or_described_below,_by_their_numbers_in_this_cell,_xyz_in_Å": "the vacant site: 0.00 0.00 0.00; In 7: -0.85 0.47 1.46; Zn 69: 1.03 -1.42 0.75; Ga 36: 1.63 1.48 -0.49; O 91: 0.57 2.23 0.81; O 143: 2.04 0.10 -1.72; In 1: -2.49 0.75 -1.28; O 139: -0.46 -2.71 1.03; O 116: -2.92 -1.15 -0.47; O 166: -0.53 -2.33 -2.14; O 136: -2.85 1.19 0.89; O 118: 2.44 -1.11 2.06; O 123: 1.11 2.59 -1.90; In 3: -1.81 -2.97 -0.60; O 153: 2.00 -2.96 -0.13; O 164: -1.81 2.86 -1.17; O 120: -1.34 -0.77 3.27; O 81: 3.39 1.39 0.26; O 159: -0.62 1.94 3.16; O 155: -2.09 0.21 -3.26; Ga 46: 1.21 2.82 2.54", "about_this_form": ["In r²SCAN this form's highest filled level lies 0.3 to 0.7 eV under the conduction edge. ", "Ga 36 gains under 0.2 e of Bader charge in our DFT code's r²SCAN, or a tenth of the two trapped electrons, so it isn't counted as sharing them."], "nuclei": [{"nucleus": "¹⁷O of atom 143", "is": "the most changed O within 4 Å", "neighbours_(and_how_many_O_each_metal_has)": "Ga at 1.90 Å (4 O), In at 2.13 Å (5 O), In at 2.14 Å (5 O)", "from_the_defect_Å": 2.67, "in_the_perfect_film": "Ga at 1.97 Å (5 O), In at 2.07 Å (5 O), In at 2.08 Å (5 O)", "moved_from_there_Å": 0.15, "in_the_perfect_film_in_r²SCAN": {"C_Q_MHz": 3.5, "η": 0.49}, "C_Q_MHz": {"r²SCAN": 3.44, "LAK": 3.21, "HSE06": 3.55}, "η": {"r²SCAN": 0.66, "LAK": 0.65, "HSE06": 0.62}}, {"nucleus": "¹¹⁵In of atom 7", "is": "a metal with a share of the trapped electrons", "neighbours": "O at 2.20, 2.25, 2.26 and 2.35 Å; nearest metal Zn at 2.76 Å", "from_the_defect_Å": 1.75, "in_the_perfect_film": "O at 2.09, 2.10, 2.10, 2.15 and 2.24 Å; nearest metal Zn at 2.92 Å", "moved_from_there_Å": 0.43, "s_electrons_gained_in_r²SCAN": 0.17, "in_the_perfect_film_in_r²SCAN": {"C_Q_MHz": -189, "η": 0.55}, "C_Q_MHz": {"r²SCAN": -235, "LAK": -250, "HSE06": -253}, "η": {"r²SCAN": 0.31, "LAK": 0.28, "HSE06": 0.28}}, {"nucleus": "⁷¹Ga of atom 36", "is": "a metal that gains s electrons but holds little of the trapped ones", "neighbours": "O at 1.84, 1.87, 1.90 and 1.91 Å; nearest metal In at 3.07 Å", "from_the_defect_Å": 2.26, "in_the_perfect_film": "O at 1.90, 1.93, 1.95, 1.97 and 2.00 Å; nearest metal Zn at 3.05 Å", "moved_from_there_Å": 0.33, "s_electrons_gained_in_r²SCAN": 0.05, "in_the_perfect_film_in_r²SCAN": {"C_Q_MHz": 10.2, "η": 0.95}, "C_Q_MHz": {"r²SCAN": 32.4, "LAK": 32.5, "HSE06": 33.2}, "η": {"r²SCAN": 0.54, "LAK": 0.54, "HSE06": 0.55}}], "other_atoms_within_4_Å": {"columns": "the atom (and its neighbours), its distance from the defect in Å, C_Q in MHz in the perfect film in r²SCAN, the same here in r²SCAN, LAK and HSE06, and η here in r²SCAN", "rows": ["Zn 69 (3 O, was 4 O) 1.90 22.0 26.3 26.8 26.9 0.46", "O 91 (In2Ga2) 2.44 2.03 3.38 3.32 3.61 0.81", "In 1 (5 O) 2.90 304 268 264 288 0.30", "O 139 (In2Zn2) 2.94 -2.77 -2.68 -2.55 -2.87 0.85", "O 116 (In2Zn) 3.18 4.65 4.68 4.36 4.94 0.55", "O 166 (In2Zn) 3.21 5.32 4.78 4.38 5.04 0.38", "O 136 (In2GaZn) 3.21 -2.51 -2.69 -2.55 -2.76 0.26", "O 118 (In2Zn) 3.38 5.15 5.17 4.78 5.43 0.19", "O 123 (In3Ga) 3.40 3.12 3.30 3.20 3.35 0.62", "In 3 (6 O) 3.53 124 114 113 122 0.15", "O 153 (In2GaZn) 3.58 -2.27 -2.27 -2.18 -2.32 0.29", "O 164 (In4) 3.58 -2.32 -2.47 -2.37 -2.53 0.77", "O 120 (InGaZn2, was InGaZn) 3.62 4.87 -2.36 -2.19 -2.51 0.44", "O 81 (In2GaZn) 3.67 2.31 2.05 1.96 2.06 0.81", "O 159 (InGa2Zn) 3.76 -2.72 -3.24 -3.08 -3.40 0.32", "O 155 (InZn2, was InGaZn2) 3.88 -2.79 -2.67 -2.48 -2.83 0.61", "Ga 46 (5 O) 3.98 -21.8 -25.6 -25.9 -26.8 0.56"]}, "run_times": ["r²SCAN ground state, with core levels and field gradients, in VASP, 2 runs (167 to 168 atoms): 924 to 1,333 s each on 16 vCPUs (AMD EPYC).", "LAK ground state, with core levels and field gradients, in VASP (167 atoms): 1,109 s on 16 vCPUs (AMD EPYC).", "HSE06 ground state, with core levels and field gradients, in VASP (167 atoms): 4,472 s on 16 vCPUs (AMD EPYC)."]}